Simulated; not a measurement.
{"formula": "Pd12Cu6Au", "space_group": "R-3", "property": "plasma frequency and Fermi velocity", "method": {"name": "r²SCAN", "program": "The DFT code and BoltzTraP2 26.3.1", "known_error": "In our tests on 28 metals, its plasma frequencies missed the measured ones by 13% in the median and were mostly too high, most of all in the magnets Fe and FeSn, at 1.7 and 2.6 times the measured."}, "caution": "Some of these results are doubtful; see the notes after them.", "values": {"plasma_frequency_eV": null, "rms_fermi_velocity_1e5_m_per_s": null, "resistivity_times_mean_free_path_1e-16_ohm_m2": null}, "structure": {"cell": {"a": 11.822, "c": 6.631}, "sites": [["Pd", "18f", 0.0129, 0.1428, 0.6617], ["Pd", "18f", 0.0648, 0.5598, 0.6718], ["Cu", "18f", 0.0335, 0.2804, 0.33], ["Au", "3a", 0, 0, 0]], "relaxed_in": "r²SCAN", "starting_structure": "a calculated one from the Alexandria database"}, "ground_state": {"method": "r²SCAN", "program": "dft", "energy_above_hull_meV_per_atom": 19, "magnetic_order": "none"}, "notes_on_the_results": {"notes": ["The sums over the Fermi surface are at 300 K, without spin–orbit coupling. The plasma frequency is Drude's, unscreened. All electrons are taken to have one mean free path λ, which isn't calculated. Correlations that make electrons heavier are left out. The figures below failed a check, so they are only a guide, and aren't given as values.", "The plasma frequency is 2.75 eV in the ab plane and 3.01 along c, with a root mean square of 2.84. The root-mean-square velocity is 1.91 × 10⁵ m/s. On their own k-mesh, these sums have 1.19 states per eV and atom at the Fermi level.", "The resistivity times λ is 15.7 × 10⁻¹⁶ Ω m² in the ab plane and 13.9 along c, with a harmonic mean of 15.0.", "These figures aren't quite converged: between the two densest k-meshes that were used, the lowest, the middle and the highest plasma frequency differ by 0.09, 0.09 and 0.13 eV, and their root mean square by 4%.", "These figures fail our check of the slopes at some points, where the interpolated ones are about 8% too shallow."]}, "run_times": {"this_property": ["r²SCAN single point with band energies, 41 runs (19 atoms, 200 k-points): from 17 s (bands at 154 k-points) to 2.5 min (bands at 320 k-points) on 16 vCPUs, summing to 50 min.", "BoltzTraP2, band interpolation and Boltzmann transport, 4 runs (19 atoms): from 5 s (12 bands, 60 irreducible k-points) to 13 s (14 bands, 1,128 irreducible k-points) on 4 vCPUs (AMD EPYC), summing to 34 s.", "BoltzTraP2, band interpolation and Boltzmann transport, 2 runs (19 atoms, 14 bands): 46 s (3,299 irreducible k-points) and 6.5 min (10,451 irreducible k-points) on 32 vCPUs (Intel Xeon).", "Together these used 17 vCPU-hours."]}}